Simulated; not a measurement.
{"formula": "La(OH)3", "space_group": "P6_3/m", "property": "Seebeck coefficient against doping and temperature", "of": {"carriers": "holes"}, "method": {"name": "Boltzmann equation at a constant relaxation time, on r²SCAN's bands with spin–orbit coupling", "program": "The DFT code and BoltzTraP2 26.3.1", "known_error": "In our only tests with gaps over 1 eV in r²SCAN, on three oxides and TiCoSb, whose gaps reach 2.2 eV, it fell short of all 14 measured coefficients, typically by a third."}, "notes": ["BoltzTraP2 interpolated the bands from 72 k-points that symmetry leaves distinct, and misses further points near the edges by about 1 meV.", "Each mass is that of one parabolic band with as many holes and the same conductivity or Seebeck coefficient.", "The values without an axis are for grains of all orientations side by side.", "While one sign of carrier conducts, the coefficient depends on how the relaxation time changes with energy, and not on its length. The second set of values has scattering in proportion to the density of states, which in doped crystals missed measurements by more, nearly always falling short, and sometimes had the wrong sign.", "The highest power factor is sought among the dopings of 10¹⁷ to 10²¹ per cm³ that give the coefficient the carriers' own sign, and leave the Fermi level within 0.5 eV of the gap.", "Doping only moves the Fermi level in the static crystal's bands, which is crude at 10²¹ per cm³. Phonon drag and polarons are left out, and whether the crystal can be so doped or so heated isn't calculated.", "The remaining notes are on the crystal's structure and ground state.", "The gap in r²SCAN is typically 20 to 30% too narrow, by our tests."], "values": {"net_doping_per_cm3": [1e+18, 1e+19, 1e+20, 1e+21], "seebeck_coefficient_microvolt_per_K": {"300 K": [534, 337, 156, 54], "600 K": [638, 440, 249, 104], "900 K": [706, 508, 314, 146]}, "seebeck_coefficient_with_scattering_by_density_of_states_microvolt_per_K": {"300 K": [474, 278, 103, 0], "600 K": [564, 367, 176, 23], "900 K": [624, 426, 231, 59]}, "seebeck_coefficient_by_axis_microvolt_per_K": {"a": {"300 K": [541, 345, 166, 68], "600 K": [655, 457, 267, 117], "900 K": [721, 523, 328, 153]}, "c": {"300 K": [529, 332, 150, 39], "600 K": [624, 427, 235, 90], "900 K": [693, 495, 301, 137]}}, "conductivity_over_relaxation_time_1e18_per_ohm_m_s": {"300 K": [0.021, 0.21, 2.0, 13], "600 K": [0.017, 0.17, 1.6, 12], "900 K": [0.013, 0.13, 1.2, 9.8]}, "conductivity_over_relaxation_time_by_axis_1e18_per_ohm_m_s": {"a": {"300 K": [0.013, 0.13, 1.2, 10], "600 K": [0.011, 0.11, 1.1, 9.1], "900 K": [0.0091, 0.091, 0.89, 7.6]}, "c": {"300 K": [0.039, 0.39, 3.5, 19], "600 K": [0.029, 0.29, 2.7, 17], "900 K": [0.02, 0.2, 2.0, 14]}}, "fermi_level_below_the_valence_band_top_eV": {"300 K": [-0.1, -0.04, 0.04, 0.2], "600 K": [-0.26, -0.14, -0.01, 0.17], "900 K": [-0.45, -0.27, -0.09, 0.13]}, "conductivity_mass_in_electron_masses": {"300 K": [1.3, 1.3, 1.4, 2.1], "600 K": [1.7, 1.7, 1.7, 2.4], "900 K": [2.2, 2.2, 2.3, 2.9]}, "seebeck_mass_in_electron_masses": {"300 K": [1.4, 1.4, 1.4, 1.8], "600 K": [1.5, 1.5, 1.6, 1.9], "900 K": [1.7, 1.7, 1.8, 1.9]}, "highest_power_factor_over_relaxation_time_1e10_W_per_m_K2_s": {"300 K": 4.9, "600 K": 13, "900 K": 21}, "doping_at_that_power_factor_per_cm3": {"300 K": 1e+20, "600 K": 5e+20, "900 K": 8e+20}, "seebeck_coefficient_at_that_power_factor_microvolt_per_K": {"300 K": 146, "600 K": 139, "900 K": 157}, "gap_of_these_bands_eV": 4.28}, "structure": {"cell": {"a": 6.552, "c": 3.841}, "sites": [["La", "2c", "1/3", "2/3", 0.25], ["O", "6h", 0.3913, 0.082, 0.25], ["H", "6h", 0.2762, 0.1324, 0.25]], "relaxed_in": "r²SCAN", "starting_structure": "a calculated one from the Materials Project"}, "ground_state": {"method": "r²SCAN", "program": "dft", "energy_above_hull_meV_per_atom": 0, "magnetic_order": "none"}, "notes_on_the_results": {"notes": ["The bands have a gap of 4.28 eV, against a gap of 4.28 eV without spin–orbit coupling. r²SCAN puts empty f bands too low and filled ones too high, so these results would be unreliable if the narrow f bands of La lay near a band edge, which this calculation doesn't tell.", "Within 0.3 eV of their top, the valence bands have maxima at Γ (one valley)."]}, "run_times": {"this_property": ["r²SCAN+SOC single point with band energies, 2 runs (14 atoms, 96 k-points): 6 s (bands at 48 k-points) and 11 s (bands at 44 k-points) on 16 vCPUs.", "BoltzTraP2, band interpolation and Boltzmann transport (14 atoms, 7 bands, 72 irreducible k-points): 5 s on 4 vCPUs (AMD EPYC).", "BoltzTraP2, band interpolation and search for valleys (14 atoms, 7 bands, 72 irreducible k-points): 2 s on 4 vCPUs (AMD EPYC).", "Together these used 5.0 vCPU-minutes."]}}